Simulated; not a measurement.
{"formula": "Cu3(AsO4)2", "space_group": "P2_1/c", "property": "a calculation that gave no result", "of": {"calculation": "magnetocrystalline anisotropy", "settings": {"functional": "r2SCAN", "self-consistent": false}}, "method": {"name": "magnetocrystalline anisotropy, for the crystal as relaxed in r²SCAN+U (U = 3 eV on Cu)", "program": "dft"}, "notes": ["The remaining notes are on the crystal's structure and ground state.", "In our tests on ten oxides and oxychlorides of divalent Cu, the gap in r²SCAN with a U missed measured ones by 0.4 eV on average, and was from 1.0 too narrow to 0.4 too wide.", "r²SCAN+U can choose the wrong magnetic order, or give one to a crystal that really has none."], "structure": {"cell": {"a": 5.402, "b": 11.613, "c": 5.093, "beta": 111.65}, "sites": [["Cu", "2a", 0, 0, 0], ["Cu", "4e", 0.3594, 0.1628, 0.746], ["As", "4e", 0.2366, 0.6154, 0.1083], ["O", "4e", 0.0394, 0.1853, 0.4083], ["O", "4e", 0.2315, 0.0096, 0.7887], ["O", "4e", 0.2806, 0.5829, 0.8042], ["O", "4e", 0.4897, 0.1872, 0.1735]], "relaxed_in": "r²SCAN+U (U = 3 eV on Cu)", "starting_structure": "a measured one from the Crystallography Open Database"}, "ground_state": {"method": "r²SCAN+U", "program": "dft", "energy_above_hull_meV_per_atom": 0, "magnetic_order": "antiferromagnetic"}, "notes_on_the_results": {"notes": ["The anisotropy is not settled, since second variation couldn't be solved, and self-consistent runs alone aren't made for an order of so low a symmetry. The finest k-mesh has 30 points, with a smearing of 0.05 eV."]}, "run_times": {"this_calculation": ["r²SCAN single point with force-theorem magnetic anisotropy, stopped by an error (26 atoms, 30 k-points, spin-polarised): 57 s on 16 vCPUs (AMD EPYC).", "r²SCAN single point (26 atoms, 30 k-points, spin-polarised): 31 s on 16 vCPUs (AMD EPYC).", "pymatgen, Ewald sums of magnetic dipoles: 1 s on 4 vCPUs (AMD EPYC).", "Together these used 24 vCPU-minutes."]}}